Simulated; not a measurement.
{"property": "capture of carriers at a defect's level", "host": "4H-SiC", "formula": "SiC", "space_group": "P6_3mc", "defect": "Si on a site of C next to an interstitial O", "symbol": "Si_C–O_i", "level": "(-1/-2)", "lies_on": "the hexagonal site of C", "series": ["Capture at the levels of Si_C–O_i in 4H-SiC", "Capture at the (-1/-2) level of Si_C in 4H-SiC, alone and with a neighbouring defect", "Capture at the (-1/-2) level of O_i in 4H-SiC, alone and with a neighbouring defect"], "method": "Every value is calculated by DFT, and not measured, in our plane-wave PAW DFT code. Each is under its method's name: the screened hybrid HSE06; DD-r²SCAN, which is r²SCAN with a share of 1/ε∞ = 0.151 of unscreened exact exchange; the middle-range hybrid HISS; or plain r²SCAN, whose gap is too narrow. The cell has 160 sites, on r²SCAN's lattice, with a shifted 2×2×2 k-mesh and smooth cutoffs centred on 510 eV (HSE06 and HISS) and 540 eV (DD-r²SCAN and r²SCAN). Each charge's start came from a search of many sites, shapes and spins in r²SCAN and HSE06, on an earlier build. HSE06 relaxed those starts. To find two states that a downhill path joins, one charge's structure is then given the other charge and relaxed. Each method relaxed both states at those spins, and followed each along the line through the minima, with closed shells kept unpolarised. Lower electronic states were searched for at both minima's structures, and not at the other points. The points take a looser SCF tolerance than the default, which moved a test's energy by under 0.2 meV. Where the carrier leaves its orbital on the defect, the difference of the two curves is extended as a straight line. Levels have Kumagai and Oba's correction (Phys. Rev. B 89, 195205), and count from that method's own band edges. The ions beyond the cell are added, as a second vibration that a point charge displaces, to the relaxation energies, Huang–Rhys factors, light, barriers and cross-sections. Cross-sections follow Alkauskas, Yan and Van de Walle (Phys. Rev. B 90, 075202), on each method's anharmonic curves. All take HSE06's electron–phonon coupling with the bands within 26 meV of the edge, uncorrected for the cell's charge, and a point charge's Sommerfeld factor at HSE06's harmonic mean mass. That analysis is by our own code. There is no spin–orbit coupling, dispersion term, vibrational entropy or narrowing of the gap by vibrations.", "lab_check": {"result": "This kind missed most of the marks that were set before it was compared with measurements. Only its levels passed. The figures are HSE06's, mostly for Si, Ge and GaN, and no gate oxide or silicon nitride was checked.", "levels": "Passed in HSE06 and DD-r²SCAN, and missed in the other two. 55 of 57 were found, and missed by 0.13 eV on average (10% of the gap), and by up to 0.67. DD-r²SCAN's missed by 0.13, HISS's by 0.18 and r²SCAN's by 0.28. Differences within a host missed by 0.14 eV, which is 90% of their mean size, though those over 0.2 eV had the right sign in 93% of pairs. The only three in oxides (Ga₂O₃ and ZnO) were all about 0.4 eV too shallow (34 to 71% of their depth). HSE06's gaps of GaN and AlN are 8% too narrow, and the other hybrids' 5 to 16% too wide. Oxides' gaps may be further off.", "relaxation_energies": "Missed. 20 were too large by 0.17 eV on average (53% of the measured mean), as an offset and not a factor, and the other hybrids' were larger still. In GaN about 0.07 eV of that comes from how the measured ones are defined. Changes within a host were good to 28%, and those over 0.1 eV had the right sign in 96% of pairs. Ten phonon energies were 37% too low, largely as they leave out the ions beyond the cell.", "light": "Missed. All 16 energies were too low, by 0.45 eV on average (17%; DD-r²SCAN's missed by 12% and HISS's by 11%) and by up to 1.3 in ZnO, though changes over 0.2 eV within a host all had the right sign. Ten widths in GaN were within 11% on average, but their order was unreliable.", "cross_sections": "Missed badly. 30 of 44 got a value. The 16 that release under three times their relaxation energy were off by a median factor of 10, and by up to 10⁵. The other 14 were off by a median factor of about 6,000, and by up to 10¹⁰ or more, nearly all too low, as were all 7 at attractive centres.", "barriers": "Missed. The cross-sections' own had a value for only 11, which missed by 0.02 eV on average, or as much as their size. Of the 16 classical barriers on the curves, 8 were under 0.1 eV, and the rest were 0.12 to 2.3 eV. So a high barrier or a small cross-section here doesn't show that the real capture is slow."}, "known_error": "A random sample, of 69 levels of 25 defects, was repeated in HSE06 in a cell about twice as large, at one k-point. In gaps over 2 eV the levels moved by 0.3% of the gap on average, the relaxation energies by 1.5% of their mean and the barriers by 5% of theirs. In narrower gaps those were 1.3%, 7% and 27%, the last mostly in a few cases. Cross-sections typically moved under twofold, but at worst by over 10⁵ (in Ge). By the later, fuller set of those repeats, about one in nine distances between the minima, and one in seven Huang–Rhys factors, moved by 10% or more. Searching 26 crossings in all coordinates changed their barriers by about 20% of their mean, and lowered 5 by over 0.1 eV. In a small cell, VASP's HSE06 repeated 172 sums of the two relaxation energies to 0.3% of their mean in the wider gaps, and to 0.5% in the narrower. In one more it ended in another electronic state, and was 55% higher. A barrier that rests on an extended curve is rough. Searching 61 defects again, with three times the random moves, found a lower state at 7 of their 183 stable charges (4%).", "definitions": "Q is the mass-weighted distance along the straight line from the higher charge's minimum (x = 0) to the lower's (x = 1). A charge's relaxation energy is its energy at the other's structure above its own minimum. Its phonon energy is from the cell's curvature along Q about that minimum, and its Huang–Rhys factor counts the phonons in its relaxation. A barrier on the curves is the least classical energy at which the two states meet, with the carrier at its band's edge. Tunnelling or a crossing off the line can make a real activation energy far lower, and a repulsive centre's field adds to it. Marcus's is (released − λ)²/4λ, for the mean relaxation energy λ, where the two are within twofold. A capture is inverted if it releases more than the final charge's relaxation energy. Light's energies are vertical ones, between the level and that band's edge. They're given where they lie in the gap and both charges keep the carrier on the defect, and don't show that it glows. A width is at half height, for a Gaussian. It takes one vibration along the line for all those in the cell, and so is narrower than they would give wherever soft and stiff ones both take part. A cross-section is for direct capture by many phonons alone, into one final structure, and is the coefficient over √(3kT/m), with the density-of-states mass. It leaves out capture through excited or hydrogen-like states, other vibrations, Auger capture and light, so a real one can be far larger. The carrier is taken to be in its band, though many oxides trap holes by themselves. A host's atom between the sites, with an empty site beside it, has sometimes just swung aside by about 1 Å, with its bonds whole. A small v is a vacancy.", "notes_with_values_in_HSE06_unless_they_name_another_method": ["Some of these results are doubtful; see the notes after them."], "band_gap_eV": {"HSE06": 3.14, "DD-r²SCAN": 3.5, "HISS": 3.68, "r²SCAN": 2.61}, "level_above_valence_band_eV": {"HSE06": 2.36, "DD-r²SCAN": 2.5, "HISS": 2.62, "r²SCAN": 2.0}, "distance_between_the_minima_u½Å": {"HSE06": 1.94, "DD-r²SCAN": 1.99, "HISS": 2.01, "r²SCAN": 1.91}, "longest_move_of_an_atom_Å": {"HSE06": 0.25, "DD-r²SCAN": 0.25, "HISS": 0.26, "r²SCAN": 0.24}, "part_of_each_relaxation_energy_from_ions_beyond_the_cell_eV": 0.09, "states": [{"charge": -1, "net_spin_μB": 1, "structure_in_HSE06": "One O lies between the sites, with 4 Si at 1.82 to 1.91 Å and 2 C at 2.34 Å. One Si lies on a 4-fold site of C, with 1 O at 1.82 Å and 4 Si at 2.15 to 2.24 Å. Those two atoms are 1.82 Å apart.", "relaxation_energy_eV": {"HSE06": 0.75, "DD-r²SCAN": 0.77, "HISS": 0.86, "r²SCAN": 0.67}, "phonon_energy_meV": {"HSE06": 44, "DD-r²SCAN": 45, "HISS": 46, "r²SCAN": 43}, "Huang_Rhys_factor": {"HSE06": 16.0, "DD-r²SCAN": 16.0, "HISS": 18.0, "r²SCAN": 14.0}}, {"charge": -2, "net_spin_μB": 0, "structure_in_HSE06": "One O lies between the sites, with 4 Si at 1.74 to 2.21 Å. One Si lies on a 4-fold site of C, with 4 Si at 2.14 to 2.16 Å and 1 O at 2.21 Å. Those two atoms are 2.21 Å apart.", "relaxation_energy_eV": {"HSE06": 0.74, "DD-r²SCAN": 0.78, "HISS": 0.89, "r²SCAN": 0.67}, "phonon_energy_meV": {"HSE06": 44, "DD-r²SCAN": 44, "HISS": 47, "r²SCAN": 42}, "Huang_Rhys_factor": {"HSE06": 15.0, "DD-r²SCAN": 16.0, "HISS": 18.0, "r²SCAN": 14.0}}], "electron_capture": {"reaction": "Si_C–O_i(-1) + e⁻ → Si_C–O_i(-2)", "centre": "repulsive", "energy_released_eV": {"HSE06": 0.78, "DD-r²SCAN": 1.01, "HISS": 1.06, "r²SCAN": 0.61}, "barrier_on_the_curves_eV": {"HSE06": 0.0, "DD-r²SCAN": 0.03, "HISS": 0.01, "r²SCAN": 0.0}, "Marcus's_barrier_eV": {"HSE06": 0.0, "DD-r²SCAN": 0.02, "HISS": 0.01, "r²SCAN": 0.0}, "emitted_light_eV": {"DD-r²SCAN": 0.23, "HISS": 0.16}, "absorbed_light_that_frees_the_carrier_eV": {"HSE06": 1.53, "DD-r²SCAN": 1.78, "HISS": 1.92, "r²SCAN": 1.28}, "direct_multiphonon_cross_section_at_300_K_cm²": {"HSE06": 2.4e-16, "DD-r²SCAN": 1.3e-16, "HISS": 1.8e-16, "r²SCAN": 2.4e-16}, "its_range_among_the_hybrids_in_decades": 0.3, "in_HSE06": {"coupling_eV_per_u½Å": 0.053, "coupling_taken_at": "Si_C–O_i(-2)", "Sommerfeld_factor_at_300_K": 0.014, "coefficient_at_300_K_cm³_per_s": 4.8e-09, "cross_section_cm²": {"150 K": 7.4e-17, "450 K": 3.8e-16}, "its_activation_energy_near_300_K_eV": 0.03}}, "hole_capture": {"reaction": "Si_C–O_i(-2) + h⁺ → Si_C–O_i(-1)", "centre": "attractive", "energy_released_eV": {"HSE06": 2.36, "DD-r²SCAN": 2.5, "HISS": 2.62, "r²SCAN": 2.0}, "barrier_on_the_curves_eV": {"HSE06": "not found, as too few points count", "DD-r²SCAN": "not found, as too few points count", "HISS": "not found, as too few points count"}, "Marcus's_barrier_eV": {"HSE06": 0.88, "DD-r²SCAN": 0.96, "HISS": 0.87, "r²SCAN": 0.66}, "emitted_light_eV": {"HSE06": 1.61, "DD-r²SCAN": 1.73, "HISS": 1.76, "r²SCAN": 1.33}, "its_width_at_0_K_eV": {"HSE06": 0.41, "DD-r²SCAN": 0.41, "HISS": 0.44, "r²SCAN": 0.39}, "absorbed_light_that_frees_the_carrier_eV": {"HSE06": 3.09, "DD-r²SCAN": 3.28, "HISS": 3.52}, "doubts_on_the_cross_section": "An attractive centre often captures much faster through its hydrogen-like states.", "direct_multiphonon_cross_section_at_300_K_cm²": {"r²SCAN": 1.3e-22}, "in_HSE06": {"coupling_eV_per_u½Å": 0.0023, "coupling_taken_at": "Si_C–O_i(-1)", "Sommerfeld_factor_at_300_K": 27.0}}, "agreement_between_methods": {"the_level_lies": {"in the gap's upper half": "HSE06, DD-r²SCAN, HISS and r²SCAN"}, "the_electron's_capture_is": {"inverted": "HSE06, DD-r²SCAN and HISS", "not inverted": "r²SCAN"}, "the_hole's_capture_is": {"inverted": "HSE06, DD-r²SCAN, HISS and r²SCAN"}, "range_of_λ_among_the_hybrids_as_percent_of_its_mean": 17}, "atoms_in_HSE06": {"orbital_that_takes_the_carrier": "By Löwdin's projections at x = 0.5 and one k-point, which can make like atoms differ, it has 19% on Si1 (mostly p), 17% on Si7 (mostly p), 16% on O1 (mostly p) and 14% on Si2 (mostly p), and 5% on the half of the atoms that is furthest from the defect.", "bonds_and_near_distances_that_change_most_Å_from_-1_to_-2": ["O1–Si1 1.817 → 2.210", "Si4–O1 1.907 → 1.742", "Si3–O1 1.903 → 1.743", "Si7–Si1 2.220 → 2.135", "Si2–Si1 2.241 → 2.161", "Si2–C6 1.897 → 1.949"], "columns": "atom | place at x = 0, in Å from the defect's middle | move to x = 1, in Å | moments at x = 0 and 1, in μB", "nearest_atoms": ["Si1 | 0.00 0.69 0.60 | 0.00 0.18 0.02 | 0.20 0.00", "O1 | 0.00 -0.69 -0.60 | 0.00 -0.21 -0.13 | 0.14 0.00", "Si2 | 0.00 0.80 -1.64 | 0.00 -0.04 0.09 | 0.15 0.00", "Si3 | 1.46 -1.72 -1.24 | -0.04 -0.03 -0.02 | 0.01 0.00", "Si4 | -1.47 -1.72 -1.24 | 0.05 -0.03 -0.02 | 0.01 0.00", "Si5 | 1.80 -0.20 1.38 | -0.05 0.01 -0.06 | 0.01 0.00", "Si6 | -1.81 -0.20 1.37 | 0.05 0.01 -0.06 | 0.01 0.00", "Si7 | 0.01 2.80 1.28 | 0.00 0.07 0.09 | 0.15 0.00", "C1 | -1.67 0.01 -2.09 | -0.01 -0.01 0.01 | 0.01 0.00", "C2 | 1.67 0.01 -2.09 | 0.01 -0.01 0.01 | 0.01 0.00", "C3 | 1.64 -1.92 0.67 | 0.00 -0.01 0.00 | 0.01 0.00", "C4 | -1.64 -1.93 0.67 | 0.00 -0.01 0.00 | 0.01 0.00", "C5 | 0.00 -2.73 -1.94 | 0.00 -0.10 -0.06 | 0.01 0.00", "C6 | 0.00 2.66 -2.01 | 0.00 -0.01 0.00 | 0.04 0.00"]}, "curves_in_HSE06": {"columns": "x | Q in u½Å | the cell's energy in eV above its own minimum, of Si_C–O_i(-1) | of Si_C–O_i(-2). Brackets mark a point that the curve leaves out, as one charge's electrons are changing their state there or before it, and a dash one that wasn't obtained.", "points": ["-1.16 | -2.24 | 2.680 | (4.032)", "-0.94 | -1.82 | 1.472 | (2.780)", "-0.70 | -1.35 | 0.667 | (1.889)", "-0.43 | -0.84 | 0.212 | 1.275", "0.00 | 0.00 | 0.000 | 0.647", "0.25 | 0.48 | 0.049 | 0.389", "0.50 | 0.97 | 0.180 | 0.186", "0.75 | 1.45 | 0.384 | 0.050", "1.00 | 1.94 | 0.660 | 0.000", "1.43 | 2.76 | 1.309 | 0.174", "1.78 | 3.45 | 2.034 | 0.624", "2.14 | 4.14 | (2.964) | 1.417", "2.50 | 4.85 | – | 2.614"]}, "host_crystal": {"primitive_cell_Å": ["3.0779 0.0000 0.0000", "-1.5390 2.6655 0.0000", "0.0000 0.0000 10.0772"], "supercell_matrix": [[0, 4, 0], [2, -1, -1], [-5, -2, 0]], "nearest_image_Å": 12.3, "means_over_directions_in_r²SCAN": {"optical_permittivity": 6.64, "static_permittivity": 10.0, "mean_longitudinal_optical_phonon_meV": 121}, "masses_of_one_band_and_valley_in_HSE06": {"electron": {"density_of_states": 0.35, "harmonic_mean": 0.34}, "hole": {"density_of_states": 1.6, "harmonic_mean": 0.68}}}, "notes_on_the_results": {"notes_with_values_in_HSE06_unless_they_name_another_method": ["Si_C–O_i(-1) is never the lowest charge (a negative U), by at least 0.41 eV: 0 and -2 are equal at 2.77 eV from the valence band's edge, though their lowest states and its own aren't all on one kind of site."]}, "run_times": ["HSE06 relaxation and search for lower electronic states in our DFT code, 3 runs (161 atoms): 26 to 31 s each on one H100.", "HSE06 in our DFT code: both charges' relaxations, the points of both curves, and the searches for lower electronic states (161 atoms): 205 s on one H100.", "HSE06 relaxation of the perfect supercell, and band edges in the primitive cell, in our DFT code (160 atoms): 17 s on one H200.", "HSE06 electron–phonon couplings with the band edges in our DFT code (161 atoms): 154 s on one H100.", "DD-r²SCAN in our DFT code: both charges' relaxations, the points of both curves, and the searches for lower electronic states (161 atoms): 323 s on one H100.", "DD-r²SCAN relaxation of the perfect supercell, and band edges in the primitive cell, in our DFT code (160 atoms): 22 s on one H200.", "HISS in our DFT code: both charges' relaxations, the points of both curves, and the searches for lower electronic states (161 atoms): 323 s on one H100.", "HISS relaxation of the perfect supercell, and band edges in the primitive cell, in our DFT code (160 atoms): 24 s on one H200.", "r²SCAN in our DFT code: both charges' relaxations, the points of both curves, and the searches for lower electronic states (161 atoms): 1,420 s on 32 vCPUs (AMD EPYC 9755).", "r²SCAN relaxation of the perfect supercell, and band edges in the primitive cell, in our DFT code (160 atoms): 27 s on 32 vCPUs (AMD EPYC)."]}